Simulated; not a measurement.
{"formula": "YbRuIrSi2", "space_group": "I-4m2", "property": "Mössbauer parameters", "of": {"nucleus": "193Ir"}, "method": {"name": "r²SCAN", "program": "dft", "known_error": "These runs use the DFT code's usual PAW data, as the ground state did."}, "notes": ["The hyperfine field rests on the calculated magnetic order, leaves out its orbital and dipolar parts, which can be as large, and isn't given as a value. It has hardly been tested at this nucleus, and may be several times off.", "Spin–orbit coupling is left out, which can move the gradients at and beside Yb and Ir. In our tests it moved some heavy elements' by next to nothing, and Bi's in Bi₂Se₃ by over half.", "The gradients are those of the magnetic state, whose order, uneven filling of the orbitals or slight distortion can give a site a gradient or an asymmetry that the structure's symmetry forbids.", "The remaining notes are on the crystal's structure and ground state.", "r²SCAN binds trivalent Yb too weakly, by about 0.6 eV for each Yb atom beyond its usual error, and divalent YbCl₂ by 0.4, in our tests against measurement. It also puts Yb's filled 4f levels too high, which narrows the gap of a compound of divalent Yb or closes it."], "caution": "The crystal's structure or ground state is in some doubt; see the notes after the results.", "structure": {"cell": {"a": 4.115, "c": 9.699}, "sites": [["Yb", "2a", 0, 0, 0], ["Ru", "2c", 0, 0.5, 0.25], ["Ir", "2d", 0, 0.5, 0.75], ["Si", "4e", 0, 0, 0.3715]], "relaxed_in": "r²SCAN", "starting_structure": "a calculated one from the Open Quantum Materials Database"}, "values": {"sites": {"Ir": {"isomer_shift_mm_per_s": 0.15, "quadrupole_splitting_mm_per_s": 2.19, "Vzz_1e21_V_per_m2": 14.2, "asymmetry": 0, "Vzz_axis": "along c", "contact_hyperfine_field_T": null}}}, "ground_state": {"method": "r²SCAN", "program": "dft", "energy_above_hull_meV_per_atom": 0, "magnetic_order": "ferromagnetic"}, "notes_on_the_results": {"notes": ["The parameters are for atoms at rest. Velocities are for the γ ray of 73 keV. The splitting has the sign of eQVzz, for the ground level's tabulated quadrupole moment Q of +751 mb (Stone, IAEA, INDC(NDS)-0833, 2021).", "At Ir the calculation gives a contact hyperfine field of −1.7 T, counted as positive along the crystal's net spin moment.", "By Löwdin's projections in the DFT code, Ir's d orbitals hold 8.09 electrons, and dxy + dx²−y² − (dxz + dyz)/2 − dz² is −0.14, with z along the axis of Vzz. These counts move charge from anions to cations, so they compare only between sites with like neighbours, and to about 0.03 electron. A positive imbalance makes Vzz more positive, but uneven p orbitals, which aren't counted, often outweigh it.", "The isomer shift is against Ir metal, from the density at the nucleus by a straight line that is fitted to the measured shifts of 7 sites. So few sites make the known error itself unsure, and five of them are complex ions, which we calculated in salts of our own choice.", "The remaining notes are on the crystal's structure and ground state.", "DFT often gives a metal weak moments that the real one lacks, so this one's may not be real.", "Spin–orbit coupling takes the ground state's density of states at the Fermi level from 0.82 to 1.41 per eV per atom. So large a change may come from a sharp peak, and is then unreliable.", "Spin–orbit coupling takes the ground state's largest spin moment from 0.33 to 0.21 μB."]}, "run_times": {"this_property": ["r²SCAN single point with electric field gradients (5 atoms, 4,800 k-points, spin-polarised): 7.3 min on 4 vCPUs (Intel Xeon).", "r²SCAN single point with electric field gradients on a coarser k-mesh as a check (5 atoms, 2,304 k-points, spin-polarised): 4.5 min on 4 vCPUs (Intel Xeon).", "r²SCAN single point (5 atoms, 1,152 k-points, spin-polarised): 3.9 min on 4 vCPUs (Intel Xeon).", "Together these used 63 vCPU-minutes."]}}